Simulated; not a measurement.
{"material": "amorphous Ga₅₀Zn₅₀ oxide", "nominal_atomic_percent": {"Ga": 22.22, "O": 55.56, "Zn": 22.22}, "how_its_cells_were_made": "The learned potential PET-MAD-S 1.6 cooled 6 melts of about 99 atoms (starting temperature 2900 to 3300 K) at 64 to 72 K/ps, with its pressure corrected to DFT's, to 45% of their starting temperature, and then to 300 K in a few ps. VASP, in r²SCAN+rVV10 without spin, then relaxed each glass's atoms and volume at 0 K. Springs kept the hot anions from pairing. So fast a quench leaves more disorder than a real glass has, and the composition may really crystallise or unmix.", "cell": "Number 5 of 6. One cell's values scatter about the glass's.", "atoms_in_the_cell": {"Ga": 22, "O": 55, "Zn": 22}, "structure": {"method": "A learned potential's quench, last relaxed in r²SCAN+rVV10 by our DFT code.", "cubic_cell_side_angstrom": 10.628, "positions_angstrom": {"Ga": [[9.91, 0.37, 4.69], [8.29, 2.4, 6.84], [4.66, 4.54, 1.17], [2.13, 6.02, 0.51], [0.46, 8.01, 9.01], [2.18, 0.25, 5.08], [3.5, 2.12, 2.84], [2.49, 7.92, 4.77], [10.33, 3.85, 5.44], [7.48, 2.11, 3.56], [1.38, 3.28, 0.36], [0.22, 1.46, 2.16], [6.51, 8.57, 0.29], [0.33, 6.17, 3.19], [7.71, 5.72, 6.63], [4.17, 10.51, 10.4], [1.23, 0.3, 9.94], [2.93, 3.1, 6.05], [4.95, 10.12, 3.15], [8.22, 7.14, 1.9], [6.98, 5.33, 9.9], [6.37, 0.3, 5.95]], "O": [[5.28, 1.23, 9.88], [0.75, 7.45, 7.31], [8.43, 4.41, 10.51], [1.27, 4.05, 6.55], [5.77, 8.82, 2.03], [8.86, 4.31, 6.48], [5.07, 0.64, 7.18], [10.43, 4.52, 3.79], [9.47, 7.35, 9.48], [0.89, 4.96, 10.21], [4.09, 3.69, 7.35], [3.23, 8.58, 3.19], [0.96, 0.33, 3.68], [3.22, 3.38, 4.3], [9.76, 6.14, 1.75], [10.53, 9.87, 9.17], [9.81, 2.07, 5.57], [4.88, 5.54, 2.77], [7.65, 6.83, 3.58], [2.23, 1.45, 6.53], [0.68, 7.53, 4.37], [0.64, 10.58, 1.04], [8.76, 9.58, 4.37], [3.73, 0.12, 1.54], [2.8, 9.34, 5.89], [1.55, 2.06, 9.57], [10.24, 2.8, 0.96], [3.09, 6.27, 5.37], [3.75, 0.72, 4.05], [9.18, 1.26, 3.07], [7.16, 2.73, 8.27], [6.47, 0.77, 2.7], [7.03, 1.96, 5.33], [8.38, 8.9, 1.34], [7.47, 9.3, 9.47], [8.38, 7.49, 6.4], [9.71, 2.0, 8.21], [6.96, 6.16, 8.28], [1.76, 7.69, 10.26], [1.87, 2.38, 2.01], [1.94, 5.89, 2.36], [4.93, 8.89, 9.97], [7.84, 0.24, 7.14], [2.76, 10.21, 9.22], [4.93, 2.85, 1.95], [6.96, 6.75, 0.54], [5.54, 4.29, 10.17], [3.97, 6.46, 0.5], [6.19, 5.49, 5.64], [5.9, 9.57, 4.8], [7.56, 3.78, 2.91], [3.06, 4.13, 0.26], [3.51, 6.21, 8.14], [0.15, 10.11, 6.11], [7.95, 1.07, 0.07]], "Zn": [[9.06, 10.02, 10.54], [6.55, 5.22, 3.75], [7.99, 10.15, 2.7], [3.19, 5.19, 3.71], [6.96, 0.52, 8.94], [3.41, 10.42, 7.42], [8.0, 7.89, 8.31], [4.47, 7.39, 2.12], [5.3, 2.37, 8.14], [0.87, 2.47, 7.8], [10.2, 8.23, 5.87], [9.74, 0.1, 7.57], [8.77, 2.62, 9.85], [6.21, 1.74, 0.91], [7.36, 8.27, 4.81], [9.82, 5.71, 10.28], [1.86, 5.96, 7.03], [2.08, 9.83, 2.19], [4.66, 5.74, 6.65], [3.83, 4.54, 9.14], [3.64, 7.61, 9.5], [9.2, 4.12, 1.96]]}}, "density": {"method": "The volume that VASP's r²SCAN+rVV10 gave after the learned potential's quench.", "known_error": "It was 4% from the measured density (root mean square) in 45 oxide glasses and dense films.", "g_per_cm3": 5.33}, "thermal_conductivity": {"method": "Calculated by the harmonic theory of Allen and Feldman, in r²SCAN+rVV10 without spin, by our plane-wave PAW DFT code. That relaxed the cell's atoms again at its volume, to 0.003 eV/Å, and found its force constants by perturbation theory, at 500 eV and Γ. They were interpolated to 4×4×4 wavevectors, with the long-ranged forces of the Born charges. A mode's diffusivity sums its couplings to the others by the heat flux, and we gave that sum's delta function a Gaussian's standard deviation of 1 meV, which is four spacings of the lower half of the modes. The modes have Bose–Einstein statistics, and the structure is frozen at every temperature. Anharmonicity, the long free paths of sound waves, any electrons' heat and a film's interfaces are left out.", "known_error": "It usually reads low, and it failed its check on films. For about 55 bulk oxide glasses at room temperature, it gave a median 0.8 of the measured value, and 0.65 to 1.1 for eight in ten. About a quarter of those were measured as diffusivities, which we multiplied by our own heat capacities. For 19 oxide and nitride films the median was 0.8 too, but that range was 0.5 to 1.6, and it predicted the changes between one laboratory's films no better than assuming none. In–Zn and In–Ga–Zn oxides read 0.45 to 0.75, and no oxide of Hf or Zr could be checked. Other temperatures are nearly unchecked, and the cold values can be much lower still, as Si₃N₄'s was at 100 K.", "at_300_k_w_per_m_k": 0.818, "along_x_y_and_z_at_300_k_w_per_m_k": [0.827, 0.804, 0.825], "by_temperature_w_per_m_k": {"100 K": 0.485, "150 K": 0.623, "200 K": 0.713, "250 K": 0.775, "300 K": 0.818, "400 K": 0.872, "500 K": 0.901, "600 K": 0.918}}, "dielectric_response": {"method": "Perturbation theory in r²SCAN+rVV10 by our DFT code, on a shifted 2×2×2 mesh, with the ions' part from the harmonic modes at Γ. One soft mode can dominate that part in a cell.", "known_error": "These weren't themselves checked against measurements. In 356 oxide cells both constants were a median 2% above those of a method in VASP, whose static constant erred by about 25% against measured oxides. That one was 1.6 to 1.8 times too high for five of nine films with much La or Zr, and only 0.4 to 0.6 of the four highest measured constants, those of Nb₂O₅, SrTa₂O₆, LaLuO₃ and a bismuth borate.", "electronic_dielectric_constant": 3.76, "static_dielectric_constant": 13.4, "mean_born_charges_e": {"Ga": 2.87, "O": -1.99, "Zn": 2.11}}, "run_times": ["r²SCAN+rVV10 relaxation, perturbation theory with a field and Allen–Feldman sums in our DFT code (99 atoms): 538 s on 16 vCPUs (AMD EPYC)."]}